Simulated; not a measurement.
{"formula": "Tl2FeCl2F2", "space_group": "C2/m", "property": "magnetic ground state among collinear orders", "method": {"name": "r²SCAN+U+rVV10 (U = 2.5 eV on Fe)", "program": "dft", "known_error": "On oxides and halides with a U in our tests, it told rightly whether a magnet has a net moment or is an antiferromagnet in 158 of 184, missed measured ordered moments by 0.3 μB on average, and gave an order to 10 of 11 that really have none. Its competing phases and elements may have used any of our builds. Put on one zero, their energies agreed within 0.13 meV per atom in nine of ten, but about one magnetic run in fifty ended in another state."}, "notes": ["The moments are spins alone, and a site's is that within a sphere whose radius is about 0.4 of its atom's shortest bond.", "The values with spin–orbit coupling rest on a further run, with no atom moved and the spins started along c. All the others leave it out.", "In our tests on five chlorides and bromides, the gap in r²SCAN with a U was up to 1.5 eV too narrow. We have tested no fluoride, whose gap may be several eV too narrow.", "With spin–orbit coupling a gap in r²SCAN+U+rVV10 is usually too narrow, so it needn't be nearer the real one than the gap without."], "caution": "Some of these results are doubtful; see the notes after them.", "values": {"magnetic_order": "antiferromagnetic", "kind_of_order_is_decided_in_this_method": true, "net_moment_μB_per_formula_unit": 0.0, "site_moments_μB": {"Fe": [3.36, -3.36], "Cl": [0.04, -0.04], "F": [0.05, -0.05]}, "with_spin_orbit": {"sizes_of_spin_moments_μB": {"Fe": 3.36}}, "without_it_on_the_same_k_points": {"sizes_of_spin_moments_μB": {"Fe": 3.36}}, "list_of_orders": [{"order": "the ground state's order (spins opposed in none of the Fe–Fe pairs at 3.79 Å, all at 6.37 Å and all at 7.21 Å)", "energy_meV_per_magnetic_atom": -0.7}, {"order": "spins opposed in none of the Fe–Fe pairs at 3.79 Å, none at 6.37 Å and all at 7.21 Å", "energy_meV_per_magnetic_atom": -0.6}, {"order": "spins opposed in none of the Fe–Fe pairs at 3.79 Å, all at 6.37 Å and none at 7.21 Å", "energy_meV_per_magnetic_atom": -0.3}, {"order": "parallel spins", "energy_meV_per_magnetic_atom": 0}, {"order": "spins opposed in all of the Fe–Fe pairs at 3.79 Å, half at 6.37 Å and half at 7.21 Å", "energy_meV_per_magnetic_atom": 3.4}]}, "structure": {"cell": {"a": 12.171, "b": 3.789, "c": 7.513, "beta": 119.52}, "sites": [["Tl", "4i", 0.1736, 0, 0.7054], ["Fe", "2a", 0, 0, 0], ["Cl", "4i", 0.4506, 0, 0.7403], ["F", "4i", 0.1757, 0, 0.061]], "relaxed_in": "r²SCAN+U+rVV10 (U = 2.5 eV on Fe)", "starting_structure": "a calculated one from the Alexandria database"}, "ground_state": {"method": "r²SCAN+U+rVV10", "program": "dft", "energy_above_hull_meV_per_atom": 23}, "notes_on_the_results": {"notes": ["By their coarse meshes of k-points, the list's energies can be several meV off.", "Spins are parallel out to 3.79 Å, and opposed in all of the Fe–Fe pairs at 6.37 Å and in all at 7.21 Å. The spins form alternating (100) layers, 5.3 Å apart.", "This is the lowest state found from seven collinear starts. The list's distances and energies, per Fe, are from rougher runs with fewer k-points, on the structure relaxed from parallel spins. With the full k-points, and relaxed only where that promised a gain, this state lies 0.6 meV per Fe below parallel spins. Relaxing this order promised next to no gain, so its structure is the one to which the parallel start relaxed. The list leaves out further states, from +1.5 up.", "The electrons with a U may settle in several states, and this is the lowest that a search found in this cell."]}}